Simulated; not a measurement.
{"formula": "Cs2OsCl2F4", "space_group": "Fmmm", "property": "refractive index and optical absorption", "method": {"name": "r²SCAN+rVV10 by independent particles, moved to HSE06's gap, without excitons, local fields, phonons or spin–orbit coupling", "program": "dft", "known_error": "We have no test on magnets, and in our tests on 54 other crystals with direct gaps over 1.2 eV, it missed the refractive index measured below the gap by 3% on average."}, "notes": ["Spin–orbit coupling, which is left out, may change the gap and this spectrum.", "The onsets share the error of HSE06's gap. In our one test on a magnet of a 4d or 5d metal HSE06's gap was about 2 eV wider than the measured one, and in 44 magnetic insulators of 3d metals it missed by 0.7 eV on average.", "The remaining notes are on the crystal's structure and ground state.", "Without a U, the gap in r²SCAN+rVV10 of a compound with moments on an open d shell can be several times too narrow.", "The magnetic orders were compared without spin–orbit coupling, which is strong on Os, and can change which is lowest.", "r²SCAN+rVV10 can choose the wrong magnetic order, or give one to a crystal that really has none."], "caution": "Some of these results are doubtful; see the notes after them.", "structure": {"cell": {"a": 8.265, "b": 9.498, "c": 10.163}, "sites": [["Cs", "8f", 0.25, 0.25, 0.25], ["Os", "4a", 0, 0, 0], ["Cl", "8g", 0.2833, 0, 0], ["F", "8h", 0, 0.2015, 0], ["F", "8i", 0, 0, 0.1949]], "relaxed_in": "r²SCAN+rVV10", "starting_structure": "a calculated one from the Alexandria database"}, "values": {"refractive_index_at_long_wavelengths": 1.7, "electronic_permittivity": 2.89, "refractive_index_at_589_nm": 1.73, "refractive_index_at_589_nm_by_polarisation": {"along a": 1.84, "along b": 1.68, "along c": 1.65}, "birefringence_at_long_wavelengths": 0.163, "birefringence_at_589_nm": 0.186, "abbe_number": null, "onset_of_direct_absorption_at_1_per_μm_eV": 3.32, "onset_above_band_gap_eV": 1.34, "onset_of_direct_absorption_at_10_per_μm_eV": 3.36, "direct_absorption_at_589_nm_per_μm": 0.0082, "efficiency_of_an_ideal_solar_cell_0.5_μm_thick_by_direct_absorption_percent": 0.8}, "ground_state": {"method": "r²SCAN+rVV10", "program": "dft", "energy_above_hull_meV_per_atom": 9, "magnetic_order": "antiferromagnetic"}, "notes_on_the_results": {"notes": ["Every transition is moved up by 1.38 eV, which makes the least direct gap 2.03 eV, as in HSE06. The band gap in HSE06 is 1.98 eV, and without phonons nothing is absorbed between the two.", "The transition across r²SCAN+rVV10's least direct gap is forbidden or nearly so: its Kane energy 2|p|²/m is under 0.01 eV. No transition at that point up to 3.0 eV higher has a mean Kane energy of 1 eV.", "Direct absorption that is under 1 per μm, but can still matter in a thick piece, begins at the least direct gap of 2.03 eV.", "Some polarisation reaches 1 per μm at 3.31 eV, but from 3.44 to 4.81 eV none does, and only at 4.89 eV do they all. By axis, it is first reached at 3.32 eV along a, 3.31 eV along b and 4.88 eV along c. In between, the strongest absorption falls back to 0.00 per μm, at 3.51 eV.", "Up to 9 eV, the mean ε₂, smoothed by 0.1 eV, has peaks of 0.29 at 3.4 eV, 1.4 at 5.0 eV, 2.9 at 6.9 eV and 3.7 at 7.3 eV.", "Light of 589 nm lies above the direct gap, so the index there is the real part of a complex one, which we haven't tested and which can change fast with the wavelength. The mean index rises by 0.0224 from 656 to 486 nm, for an Abbe number of 32.4, which doesn't count, since the crystal absorbs at or near those wavelengths.", "Sunlight (AM1.5G) offers 15.0 mA/cm² above the band gap of 1.98 eV, of which a film 500 nm thick on a mirror, with no reflection at its front, absorbs 0.5. With only the radiative loss of a perfect absorber with that gap, a film's efficiency would be 0.8%. That is as uncertain as the absorption near the edge.", "The shift exceeds the gap that it corrects, so the strength of the absorption near the edge is uncertain. Where that absorption is strong, the index is uncertain too, even at long wavelengths. In a magnet one shift for all transitions is crude, and those within an ion's own shell, which colour many such crystals, are missing. If p, d or f levels of Os form a band edge, spin–orbit coupling mixes them, which can brighten a weak or forbidden transition, though not one that parity forbids, and can shrink the spread between polarisations.", "A weaker band lies below the main absorption, and the onset at 1 per μm may be either's.", "The remaining notes are on the crystal's structure and ground state.", "The crystal's relaxation began in space group I4/mmm with 9 atoms in the primitive cell, and didn't keep that symmetry.", "By the formula's charges, its Os has four 5d electrons, and in an octahedron spin–orbit coupling usually leaves such an ion with no moment (J = 0). So the real crystal may well have no moments on Os, and no order of them. In our tests K₂OsBr₆ and Ba₂YIrO₆ kept their moments even with the coupling, though both are really non-magnetic (Warzanowski et al., doi:10.1103/PhysRevB.108.125120, 2023; and Hammerath et al., arXiv:1707.06027, 2017)."]}, "run_times": {"this_property": ["HSE06 single point with band energies (18 atoms, 24 k-points, bands at 3 k-points, spin-polarised): 40 s on 16 vCPUs (Intel Xeon).", "r²SCAN+rVV10 single point with independent-particle optics (18 atoms, 108 k-points, 161 bands, k·p interpolation between the k-points, spin-polarised): 61 s on 16 vCPUs (Intel Xeon).", "r²SCAN+rVV10 single point with independent-particle optics (18 atoms, 108 k-points, 1 k-point for the optics, 37 empty bands, spin-polarised): 19 s on 16 vCPUs (Intel Xeon).", "Together these used 32 vCPU-minutes."]}}